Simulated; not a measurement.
{"formula": "CuZnTe2", "space_group": "I-42d", "property": "plasma frequency and Fermi velocity", "method": {"name": "r²SCAN+rVV10", "program": "The DFT code and BoltzTraP2 26.3.1", "known_error": "In our tests on 28 metals, its plasma frequencies missed the measured ones by 13% in the median and were mostly too high, most of all in the magnets Fe and FeSn, at 1.7 and 2.6 times the measured."}, "notes": ["BoltzTraP2 interpolated the bands from 278 irreducible k-points. The sums over the Fermi surface are at 300 K, without spin–orbit coupling. The plasma frequency is Drude's, unscreened. All electrons are taken to have one mean free path λ, which isn't calculated. Correlations that make electrons heavier are left out."], "structure": {"cell": {"a": 5.94, "c": 11.884}, "sites": [["Cu", "4a", 0, 0, 0], ["Zn", "4b", 0, 0, 0.5], ["Te", "8d", 0.237, 0.25, 0.125]], "relaxed_in": "r²SCAN+rVV10", "starting_structure": "a calculated one from the Alexandria database"}, "values": {"plasma_frequency_eV": 3.99, "rms_fermi_velocity_1e5_m_per_s": 5.0, "resistivity_times_mean_free_path_1e-16_ohm_m2": 17.0, "lowest_plasma_frequency_eV": 3.83, "highest_plasma_frequency_eV": 4.31, "resistivity_times_mean_free_path_along_best_axis_1e-16_ohm_m2": 15.7, "resistivity_times_mean_free_path_along_worst_axis_1e-16_ohm_m2": 17.7}, "ground_state": {"method": "r²SCAN+rVV10", "program": "dft", "energy_above_hull_meV_per_atom": 51, "magnetic_order": "none"}, "notes_on_the_results": {"notes": ["The plasma frequency is 3.83 eV in the ab plane and 4.31 along c, with a root mean square of 3.99. On their own k-mesh, these sums have 0.64 states per eV and atom at the Fermi level.", "The resistivity times λ is 17.7 × 10⁻¹⁶ Ω m² in the ab plane and 15.7 along c, with a harmonic mean of 17.0."]}, "run_times": {"this_property": ["r²SCAN+rVV10 single point with band energies (8 atoms, 200 k-points, bands at 46 k-points): 18 s on 4 vCPUs (Intel Xeon).", "r²SCAN+rVV10 single point with band energies, 4 runs (8 atoms, 200 k-points): from 13 s (bands at 100 k-points) to 25 s (bands at 320 k-points) on 16 vCPUs (AMD EPYC), summing to 84 s.", "BoltzTraP2, band interpolation and Boltzmann transport, 3 runs (8 atoms): from 5 s (5 bands, 46 irreducible k-points) to 6 s (6 bands, 278 irreducible k-points) on 4 vCPUs (Intel Xeon), summing to 16 s.", "Together these used 25 vCPU-minutes."]}}